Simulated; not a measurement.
{"formula": "Ba3CoSb2O9", "space_group": "P-3m1", "property": "phonon spectrum", "method": {"name": "harmonic phonons by finite displacements in r²SCAN+U", "program": "The DFT code for the forces and phonopy 4.13 for the interpolation, with our own scripts for the force constants and sums", "known_error": "In our tests of r²SCAN on magnetic insulators, mostly with a U, the highest optical frequency at Γ, without any longitudinal shift, was typically 1% from the measured one and at worst 35% (17 crystals), and the entropy, which lacks the spins' part, up to 22% too low (4)."}, "notes": ["The force constants are from frozen waves at 6 distinct wavevectors, on a superlattice that is at least 11 Å across.", "Its magnetic state has less symmetry than its space group, as has any distortion that comes with it, which can split modes, and where it makes two kinds of one named point, the softer is listed.", "The sums over the modes are given whether or not the crystal survives to each temperature, and leave out anharmonicity, thermal expansion and the spins' part.", "An instability between the calculated wavevectors could be missed, as could a weak one to a uniform strain.", "The Debye temperature is that of a Debye spectrum with the same mean frequency, and can lie far from the usual one, which rests on the sound waves.", "The dispersion's lines are in the reciprocal axes of the conventional cell, and run from Γ up to the wave that doubles the primitive cell. A point with * is interpolated, which is least sure for the lowest branches, and can make a real mode imaginary. The moments make some equivalent directions unlike. Each line is only one of those, and its indices don't say which. Without the LO–TO splitting, its longitudinal modes may be too low at ζ = 0, and any interpolated point is less sure.", "The values leave out spin–orbit coupling.", "The remaining notes are on the crystal's structure and ground state.", "In our tests on oxides, the gap in r²SCAN with a U missed measured ones by 0.5 eV on average, and was about as often too wide as too narrow.", "r²SCAN+U can choose the wrong magnetic order, or give one to a crystal that really has none."], "caution": "Some of these results are doubtful; see the notes after them.", "values": {"has_imaginary_modes": false, "highest_frequency_cm-1": 734, "optical_frequencies_at_gamma_cm-1": [104, 105, 105, 110, 110, 113, 142, 142, 142, 144, 149, 149, 164, 165, 171, 203, 205, 206, 233, 234, 242, 260, 266, 266, 283, 283, 299, 339, 339, 356, 356, 374, 407, 475, 475, 574, 575, 596, 618, 619, 709, 728], "frequencies_at_zone_boundary_cm-1": {"A": [60, 60, 76, 76, 107, 108, 108, 113, 121, 121, 122, 123, 154, 154, 154, 163, 163, 167, 199, 209, 210, 229, 229, 255, 262, 279, 280, 287, 288, 324, 324, 353, 360, 360, 408, 431, 464, 464, 587, 588, 612, 612, 686, 712, 727], "M": [85, 87, 88, 96, 102, 105, 106, 112, 121, 139, 148, 166, 166, 169, 180, 185, 186, 199, 207, 208, 212, 245, 246, 249, 253, 280, 294, 298, 322, 325, 332, 337, 350, 404, 409, 418, 468, 541, 553, 587, 612, 626, 698, 704, 720], "L": [89, 93, 97, 102, 102, 104, 113, 113, 135, 138, 142, 156, 168, 170, 172, 183, 193, 200, 208, 208, 227, 233, 240, 247, 255, 286, 290, 307, 314, 316, 330, 334, 342, 404, 409, 426, 479, 546, 574, 574, 620, 627, 677, 705, 722]}, "dispersion_cm-1": {"(ζ, 0, 0)": {"ζ = 0": [0, 0, 0, 104, 105, 105, 110, 110, 113, 142, 142, 142, 144, 149, 149, 164, 165, 171, 203, 205, 206, 233, 234, 242, 260, 265, 266, 283, 283, 299, 339, 339, 356, 356, 374, 407, 475, 475, 574, 575, 596, 618, 619, 709, 728], "ζ = 1/4*": [52, 60, 93, 98, 104, 106, 108, 109, 117, 139, 146, 146, 155, 168, 169, 175, 180, 197, 199, 202, 206, 238, 244, 251, 255, 270, 273, 297, 309, 324, 335, 337, 353, 358, 395, 415, 473, 498, 580, 582, 598, 616, 653, 709, 729], "ζ = 1/2": [85, 87, 88, 96, 102, 105, 106, 112, 121, 139, 148, 166, 166, 169, 180, 185, 186, 199, 207, 208, 212, 245, 246, 249, 253, 280, 294, 298, 322, 325, 332, 337, 350, 404, 409, 418, 468, 541, 553, 587, 612, 626, 698, 704, 720]}, "(ζ, ζ, 0)": {"ζ = 0": [0, 0, 0, 104, 105, 105, 110, 110, 113, 142, 142, 142, 144, 149, 149, 164, 165, 171, 203, 205, 206, 233, 234, 242, 260, 265, 266, 283, 283, 299, 339, 339, 356, 356, 374, 407, 475, 475, 574, 575, 596, 618, 619, 709, 728], "ζ = 1/3*": [90, 92, 93, 93, 98, 98, 116, 118, 118, 155, 155, 157, 171, 171, 171, 194, 194, 197, 205, 211, 211, 251, 252, 253, 257, 294, 294, 306, 318, 318, 327, 339, 339, 410, 410, 423, 484, 534, 534, 615, 615, 624, 700, 700, 723], "ζ = 1/2": [85, 87, 88, 96, 102, 105, 106, 112, 121, 139, 148, 166, 166, 169, 180, 185, 186, 199, 207, 208, 212, 245, 246, 249, 253, 280, 294, 298, 322, 325, 332, 337, 350, 404, 409, 418, 468, 541, 553, 587, 612, 626, 698, 704, 720]}, "(0, 0, ζ)": {"ζ = 0": [0, 0, 0, 104, 105, 105, 110, 110, 113, 142, 142, 142, 144, 149, 149, 164, 165, 171, 203, 205, 206, 233, 234, 242, 260, 265, 266, 283, 283, 299, 339, 339, 356, 356, 374, 407, 475, 475, 574, 575, 596, 618, 619, 709, 728], "ζ = 1/4*": [36, 36, 72, 92, 92, 109, 116, 116, 118, 125, 127, 127, 148, 148, 149, 167, 167, 188, 195, 207, 208, 231, 232, 254, 258, 269, 269, 288, 288, 331, 331, 340, 359, 359, 370, 428, 469, 470, 580, 581, 616, 616, 630, 713, 734], "ζ = 1/2": [60, 60, 76, 76, 107, 108, 108, 113, 121, 121, 122, 123, 154, 154, 154, 163, 163, 167, 199, 209, 210, 229, 229, 255, 262, 279, 280, 287, 288, 324, 324, 353, 360, 360, 408, 431, 464, 464, 587, 588, 612, 612, 686, 712, 727]}}, "density_of_states": {"bin_width_cm-1": 40, "percent_of_modes": [0, 2, 16, 10, 12, 9, 8, 8, 8, 2, 4, 2, 2, 1, 4, 5, 1, 3, 2]}, "mean_frequency_cm-1": 294, "mean_frequency_by_element_cm-1": {"Ba": 114, "Co": 189, "Sb": 236, "O": 378}, "debye_temperature_of_the_mean_frequency_K": 564, "widest_gap_cm-1": 31, "branch_groups": [{"branches": 36, "range_cm-1": [0, 433], "kinetic_energy_percent": {"O": 51, "Ba": 25, "Sb": 15}}, {"branches": 9, "range_cm-1": [464, 734], "kinetic_energy_percent": {"O": 95}}], "zero_point_energy_meV_per_atom": 54.6, "vibrational_free_energy_meV_per_atom": {"50 K": 54, "100 K": 52, "200 K": 41, "298 K": 20, "600 K": -80, "1000 K": -271}, "vibrational_entropy_J_per_K_mol_atoms": {"50 K": 1.6, "100 K": 6.4, "200 K": 16.0, "298 K": 23.7, "600 K": 39.3, "1000 K": 51.6}, "isochoric_heat_capacity_J_per_K_mol_atoms": {"50 K": 3.9, "100 K": 10.3, "200 K": 17.4, "298 K": 20.6, "600 K": 23.6, "1000 K": 24.4}, "isochoric_specific_heat_at_298_K_J_per_g_K": 0.359, "mean_on_site_force_constant_N_per_m": {"Ba": 118, "Co": 134, "Sb": 531, "O": 165}, "rms_displacement_along_one_axis_at_298_K_Å": {"Ba": 0.072, "Co": 0.069, "Sb": 0.051, "O": 0.087}, "rms_displacement_along_one_axis_at_0_K_Å": {"Ba": 0.034, "Co": 0.04, "Sb": 0.028, "O": 0.06}, "rms_displacement_by_axis_at_298_K_Å": {"Ba": {"c": 0.072, "perpendicular to c": 0.072}, "Co": {"c": 0.071, "perpendicular to c": 0.068}, "Sb": {"c": 0.05, "perpendicular to c": 0.051}, "O": {"c": 0.087, "perpendicular to c": 0.087}}}, "structure": {"cell": {"a": 5.777, "c": 7.121}, "sites": [["Ba", "1a", 0, 0, 0], ["Ba", "2d", "1/3", "2/3", 0.3447], ["Co", "1b", 0, 0, 0.5], ["Sb", "2d", "1/3", "2/3", 0.8283], ["O", "3e", 0.5, 0, 0], ["O", "6i", 0.1708, 0.8292, 0.6779]], "relaxed_in": "r²SCAN+U (U = 2.3 eV on Co)", "starting_structure": "a calculated one from the Alexandria database"}, "ground_state": {"method": "r²SCAN+U", "program": "dft", "energy_above_hull_meV_per_atom": 0, "magnetic_order": "antiferromagnetic"}, "notes_on_the_results": {"notes": ["No Born charges could be had, so the LO–TO splitting is left out near Γ, and the top of each band of modes may be too low. So may the highest frequency, and any gap between the bands may be too wide or not be real.", "The zone's boundary is listed only where a wave doubles the cell. The softest mode there has 52% of its kinetic energy on Ba, 32% on Sb and 16% on O, and moves the atoms mostly perpendicular to c. Ba moves furthest.", "The forces are those of its calculated antiferromagnetic order at 0 K."]}, "run_times": {"this_property": ["r²SCAN+U single point, 132 runs (spin-polarised): from 88 s (30 atoms, 128 k-points) to 15 min (60 atoms, 64 k-points) on 16 vCPUs, summing to 13 h.", "PBEsol+U single point, 2 runs (30 atoms, 24 k-points, spin-polarised): 18 to 43 s each on 4 vCPUs (Intel Xeon).", "PBEsol+U single point, 2 runs (30 atoms, spin-polarised): 24 s (128 k-points) and 42 s (108 k-points) on 16 vCPUs.", "PBEsol+U search for the lowest filling of the orbitals (30 atoms, 9 k-points, spin-polarised, light settings): 84 s on 4 vCPUs (Intel Xeon).", "PBEsol+U relaxation (30 atoms, 45 k-points, spin-polarised, 6 steps): 35 s on 16 vCPUs (Intel Xeon).", "PBEsol+U single point with band energies, 2 runs (30 atoms, 108 k-points, spin-polarised): 34 s (bands at 103 k-points) and 37 s (bands at 12 k-points) on 16 vCPUs.", "phonopy, phonon spectrum and thermal properties from given force constants (15 atoms): 2 s on 4 vCPUs (AMD EPYC).", "phonopy, phonon density of states from given force constants (15 atoms): 1 s on 4 vCPUs (AMD EPYC).", "phonopy, phonon dispersion from given force constants (15 atoms): 2 s on 4 vCPUs (AMD EPYC).", "Together these used 205 vCPU-hours."]}}